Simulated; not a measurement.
{"material": "amorphous Hf₄₇Si₂₈Zr₂₅ oxide", "family": "optical oxide films and glasses", "design": {"base": "Hf", "second": "Zr", "second_percent": 25, "third": "Si", "third_percent": 28, "fourth": null, "fourth_percent": 0}, "nominal_atomic_percent": {"Hf": 15.67, "O": 66.67, "Si": 9.33, "Zr": 8.33}, "method": "One cell of this glass, which learned potentials quenched from the melt and DFT then relaxed. One cell's values scatter about the glass's. Springs kept the hot anions from pairing. So fast a quench leaves more disorder than a real glass has, and the composition may really crystallise or unmix. VASP then calculated the cells in r²SCAN+rVV10 at one k-point, without spin. A cell counts as relaxed if no force is over 0.15 eV/Å. A learned potential proposes how the ions follow a strain or a field, and directions in which it slides are pinned. That can leave one cell's modulus a fifth too high. The moduli are Voigt's averages, an upper bound. Neighbours are counted within 1.32 times the cation's usual distance to its three nearest anions, and their means are over the cations. The mean bond length averages each kind of bond's median. The formation energy is from the elements' crystals and molecules, whose runs had their own cutoff and k-meshes, with no correction. The electrons' responses are plain r²SCAN's. The spectrum is of independent electrons on a finer mesh, with the empty bands raised by HSE06's shift. Tauc's line is fitted where α is 30,000 to 200,000 per cm, and no gap is given where it ends well below the cells' lowest transitions. The index is at 633 nm, from ε∞ in a finite field, with that spectrum's dispersion.", "check_against_measurements": {"summary": "Against measurements on dense films and bulk glasses of oxides and oxynitrides, this method's mean error, and its root-mean-square error in a change, were: density 1% low and 5% (45 cases); Young's modulus 18% low and 21% (29 cases); index 1% high and 3% (34 cases); dielectric constant κ 3% low and 37% (76 cases); Tauc gap 13% low and 23% (31 cases, and 1 with no value). Over amorphous materials of all sorts, they were 1% high and 2% for 50 bond lengths, and 1% high and 13% for 53 coordination numbers. No formation energy or thermal conductivity was compared.", "properties": {"density": {"bar": "met", "least_change_taken_as_resolved": "12%"}, "Young's modulus": {"bar": "missed, with an error in a change of 21% (23% among films), against a bar of 11% and 64% for predicting no change", "least_change_taken_as_resolved": "26%"}, "refractive index": {"bar": "missed, with an error in a change of 4.1% among films, against a bar of 3.5% and 19% for predicting no change", "least_change_taken_as_resolved": "7%"}, "dielectric constant κ": {"bar": "missed, with an error in a change of 37% (45% among films), against a bar of 15% and 90% for predicting no change", "least_change_taken_as_resolved": "57%"}, "Tauc gap": {"bar": "missed, with an error in a change of 23%, against a bar of 9% and 39% for predicting no change", "least_change_taken_as_resolved": "26%"}, "mean bond length": {"bar": "missed, with an error in a change of 2.7% among films, against a bar of 2% and 22% for predicting no change", "least_change_taken_as_resolved": "4%"}, "mean coordination number": {"bar": "missed, with an error in a change of 13% (15% among films), against a bar of 10% and 69% for predicting no change", "least_change_taken_as_resolved": "17%"}}}, "atoms_in_the_cell": {"Hf": 16, "O": 66, "Si": 9, "Zr": 8}, "density_g_per_cm3": 6.446, "youngs_modulus_gpa": 102.956, "mean_coordination": 5.667, "mean_bond_length_angstrom": 2.009, "formation_energy_ev_per_atom": -3.456, "static_dielectric_constant": 15.855, "refractive_index": 1.951, "tauc_gap_ev": 5.603, "bulk_modulus_gpa": 98.023, "shear_modulus_gpa": 38.853, "electronic_dielectric_constant": 3.706, "hse06_gap_between_levels_at_gamma_ev": 5.529, "failures": [], "structure_from_the_learned_potential": {"cubic_cell_side_angstrom": 10.81, "positions_angstrom": {"Hf": [[3.308, 2.775, 5.44], [6.299, 2.604, 0.431], [1.557, 5.167, 0.432], [0.043, 2.076, 5.778], [9.44, 0.514, 3.59], [5.148, 6.594, 10.783], [9.058, 0.248, 7.908], [0.174, 4.237, 3.212], [2.57, 6.773, 3.214], [4.009, 10.463, 6.392], [8.296, 10.127, 0.137], [7.839, 5.082, 1.841], [6.44, 8.702, 7.941], [1.44, 5.463, 6.134], [6.844, 1.264, 5.802], [9.825, 2.315, 0.275]], "O": [[5.827, 7.881, 1.289], [7.594, 4.556, 7.412], [3.931, 8.357, 9.952], [8.162, 7.594, 7.869], [1.533, 8.446, 3.494], [5.115, 4.42, 0.062], [9.4, 9.519, 9.275], [2.429, 9.397, 6.013], [5.225, 3.646, 7.992], [4.946, 8.42, 6.497], [5.918, 6.83, 8.877], [7.208, 3.559, 9.675], [10.217, 9.585, 6.9], [1.995, 10.804, 9.351], [9.944, 9.37, 3.666], [0.822, 1.49, 0.411], [2.397, 1.134, 6.736], [9.001, 1.198, 5.843], [4.238, 4.059, 4.172], [4.807, 10.331, 8.193], [9.31, 0.544, 1.607], [7.419, 10.22, 7.033], [6.653, 9.455, 9.796], [0.83, 5.855, 4.293], [10.784, 4.154, 6.996], [8.859, 0.999, 9.845], [5.57, 10.454, 5.088], [9.886, 3.35, 9.393], [7.313, 1.854, 7.695], [9.314, 5.278, 3.077], [6.948, 3.119, 5.101], [5.398, 5.939, 6.035], [1.358, 3.409, 4.941], [9.827, 5.929, 8.83], [2.236, 2.479, 8.903], [4.962, 10.511, 2.591], [2.81, 3.64, 0.346], [4.72, 2.143, 1.788], [3.011, 6.555, 5.248], [0.953, 9.704, 0.775], [6.858, 8.873, 3.389], [7.375, 0.589, 3.757], [7.379, 6.017, 0.14], [10.068, 2.491, 3.799], [1.251, 4.856, 9.229], [6.588, 0.553, 0.546], [3.253, 5.979, 9.902], [1.058, 6.812, 1.529], [4.865, 1.795, 9.908], [3.166, 0.266, 0.949], [1.3, 7.816, 9.215], [4.456, 7.641, 3.571], [6.154, 4.135, 2.412], [3.2, 6.927, 7.611], [0.117, 1.274, 7.762], [3.124, 1.377, 3.688], [10.801, 4.062, 1.123], [8.186, 3.147, 1.221], [3.793, 6.135, 1.586], [2.114, 4.651, 2.558], [6.79, 6.328, 3.305], [4.813, 1.648, 6.136], [9.041, 8.516, 1.04], [0.447, 7.244, 6.534], [2.921, 4.176, 6.858], [0.449, 0.396, 4.82]], "Si": [[6.18, 10.286, 3.616], [10.626, 4.489, 8.593], [4.2, 6.983, 6.298], [6.797, 3.323, 8.129], [1.673, 0.179, 0.173], [2.856, 7.417, 9.142], [3.873, 0.889, 2.369], [5.9, 7.652, 2.88], [1.693, 1.174, 8.232]], "Zr": [[7.729, 5.855, 8.905], [3.612, 3.829, 9.147], [4.023, 4.102, 1.947], [6.084, 4.752, 4.585], [10.79, 8.49, 1.944], [0.644, 9.126, 5.278], [4.952, 10.65, 10.193], [10.31, 7.973, 8.209]]}}, "structure_relaxed_by_dft": {"cubic_cell_side_angstrom": 10.803, "positions_angstrom": {"Hf": [[3.321, 2.794, 5.446], [6.302, 2.607, 0.402], [1.609, 5.178, 0.449], [0.069, 2.065, 5.777], [9.44, 0.524, 3.607], [5.147, 6.585, 10.763], [9.045, 0.266, 7.905], [0.184, 4.237, 3.212], [2.555, 6.766, 3.223], [3.994, 10.454, 6.395], [8.29, 10.133, 0.138], [7.839, 5.088, 1.835], [6.44, 8.688, 7.931], [1.432, 5.466, 6.146], [6.835, 1.239, 5.796], [9.831, 2.317, 0.298]], "O": [[5.791, 7.884, 1.286], [7.594, 4.564, 7.359], [3.928, 8.349, 9.941], [8.163, 7.596, 7.882], [1.534, 8.448, 3.496], [5.123, 4.425, 0.072], [9.394, 9.531, 9.278], [2.408, 9.4, 6.013], [5.223, 3.632, 7.958], [4.936, 8.422, 6.484], [5.91, 6.815, 8.853], [7.197, 3.612, 9.634], [10.212, 9.591, 6.912], [1.982, 10.775, 9.325], [9.916, 9.36, 3.68], [0.833, 1.476, 0.402], [2.358, 1.147, 6.712], [9.0, 1.199, 5.831], [4.255, 4.07, 4.187], [4.803, 10.316, 8.193], [9.31, 0.56, 1.614], [7.408, 10.212, 7.019], [6.655, 9.445, 9.786], [0.823, 5.855, 4.301], [10.791, 4.145, 7.009], [8.839, 1.018, 9.847], [5.54, 10.448, 5.071], [9.866, 3.344, 9.401], [7.322, 1.856, 7.683], [9.305, 5.262, 3.081], [6.925, 3.092, 5.096], [5.398, 5.938, 6.036], [1.375, 3.41, 4.946], [9.82, 5.919, 8.827], [2.242, 2.463, 8.9], [4.955, 10.506, 2.573], [2.831, 3.625, 0.36], [4.735, 2.143, 1.769], [3.002, 6.542, 5.244], [0.965, 9.673, 0.776], [6.845, 8.865, 3.395], [7.374, 0.578, 3.76], [7.361, 6.027, 0.138], [10.08, 2.493, 3.803], [1.252, 4.84, 9.254], [6.585, 0.557, 0.55], [3.268, 5.96, 9.867], [1.017, 6.784, 1.565], [4.881, 1.802, 9.882], [3.175, 0.265, 0.921], [1.287, 7.78, 9.237], [4.449, 7.599, 3.566], [6.158, 4.142, 2.421], [3.18, 6.935, 7.594], [0.099, 1.287, 7.773], [3.12, 1.41, 3.659], [0.022, 4.044, 1.133], [8.172, 3.165, 1.191], [3.726, 6.128, 1.533], [2.129, 4.642, 2.577], [6.802, 6.331, 3.284], [4.794, 1.631, 6.147], [9.027, 8.518, 1.049], [0.442, 7.243, 6.543], [2.923, 4.181, 6.872], [0.45, 0.387, 4.808]], "Si": [[6.168, 10.281, 3.607], [10.622, 4.478, 8.608], [4.193, 6.979, 6.288], [6.801, 3.333, 8.088], [1.674, 0.157, 0.161], [2.848, 7.408, 9.131], [3.871, 0.896, 2.345], [5.896, 7.643, 2.875], [1.677, 1.172, 8.224]], "Zr": [[7.725, 5.828, 8.9], [3.624, 3.808, 9.139], [4.037, 4.098, 1.965], [6.115, 4.762, 4.592], [10.772, 8.48, 1.965], [0.623, 9.109, 5.28], [4.956, 10.635, 10.185], [10.286, 7.977, 8.215]]}}, "run_times": ["melt and quench on the learned potential PET-MAD-S 1.6 (with VASP's single points, to correct its pressure), 6 runs (99 to 102 atoms): 4,574 to 4,900 s each on 4 vCPUs (Intel Xeon).", "r²SCAN+rVV10 relaxation in VASP, 6 runs (99 to 102 atoms): 276 to 525 s each on 16 vCPUs (AMD EPYC, Intel Xeon).", "r²SCAN response to a field in VASP, 4 runs (99 to 102 atoms): 1,013 to 2,277 s each on 16 vCPUs (AMD EPYC, Intel Xeon).", "r²SCAN+rVV10 force constants in VASP, 4 runs (99 to 102 atoms): 526 to 678 s each on 16 vCPUs (AMD EPYC, Intel Xeon).", "r²SCAN+rVV10 elastic constants in VASP, 6 runs (99 to 102 atoms): 675 to 1,260 s each on 16 vCPUs (AMD EPYC, Intel Xeon).", "HSE06 levels in VASP, 4 runs (99 to 102 atoms): 179 to 342 s each on 16 vCPUs (AMD EPYC, Intel Xeon).", "r²SCAN optical spectrum in VASP, 4 runs (99 to 102 atoms): 460 to 800 s each on 16 vCPUs (AMD EPYC, Intel Xeon)."]}